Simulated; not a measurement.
{"property": "adsorption energy", "adsorbate": "MgCp2", "adsorbate_name": "bis(cyclopentadienyl)magnesium", "adsorbate_formula": "C10H10Mg", "surface": "bare Ta(110)", "series": ["Adsorption of the compounds MCp2 on bare Ta(110), changing the central atom M", "Adsorption of MgCp2 on the close-packed faces of bare metals, changing the metal"], "definition": "The energy of the slab with one adsorbate, less those of the relaxed clean slab and the free adsorbate, so that a negative one means binding. It has no zero-point, thermal or spin–orbit term.", "method": "Plane-wave PAW DFT, with a dipole correction and Gaussian smearing of 0.2 eV, extrapolated to none. r²SCAN+rVV10 relaxed the slabs at a cutoff of 570 eV with a shifted 3×3 mesh. rev-vdW-DF2 and vdW-DF2 each relaxed the lowest structure and its references again, with no search of its own (so a looser form may be lower in it) and with the slab scaled to its own lattice, at 510 eV (570 for vdW-DF2). The free adsorbate is in a box, at Γ with 0.01 eV of smearing, relaxed from a conformer that the learned potential OrbMol chose. The DFT code's cutoffs are the middle of a smooth edge, and its single points have its search for lower electronic states. The slab's runs have no spin.", "slab": "The slab was cut from the bulk crystal, with 4 atomic layers. The lowest 2 are held at the bulk's places. Its cell has 64 Ta, and one adsorbate on one side, which is 0.81 per nm².", "search": "The learned potential PET-MAD with D3 and another learned potential proposed poses from 240 starts and 48 further moves. DFT took a few steps in 17 trials, and went on to relax 4. The search was for the whole molecule, and didn't look for its reactions, whose products may lie much lower. A further search with PET-MAD, from 80 more starts, let the molecule's ligands slip on its metal, and DFT's trials include its best whole poses. Starts were put in contact, so a barrier may lie between the gas and a structure here.", "known_errors": "Against 16 measured energies of NH₃ and small organic molecules on Cu, Ag, Au and Pt, r²SCAN+rVV10 failed our check. It missed them by 0.22 eV on average (31% of their mean), always binding too strongly, and changes between like cases by 0.22 eV (42%). The other methods' errors in the energies were 11% in rev-vdW-DF2, 34% in vdW-DF2 and 55% in RPBE (4 cases). None of those adsorbates had Mg. Against the RPA on its own structures, on Cu, Ru, Mo and TiN, r²SCAN+rVV10 bound molecules more strongly by 0.42 eV on average (44%, in 38 cases), and atoms and radicals by 0.45 eV (12%, in 17). rev-vdW-DF2 did so by 21% and 13%. In 70 random cases, two searches that were at least as thorough as this one differed by over 0.05 eV in five (by up to 1.2 eV, or about 50%), and in a sixth only one of them found a minimum with the molecule whole. So a lower structure is missed in a few per cent or more. In 25 cases, 1.3 to 2 times the area moved the energy by 0.02 eV on average (1%), and 0.19 at most. On ten metallic faces two more held layers moved CO's and O's energies by 0.06 eV on average (2%), and by 0.13 at most.", "notes": ["A ligand has slipped or loosened, so that 3 of the molecule's 10 Mg–C bonds are still near a normal length."], "doubts": ["Some of these results are doubtful; see the notes after them."], "adsorption_energy_eV": {"r²SCAN+rVV10": -4.2, "rev-vdW-DF2": -3.46, "vdW-DF2": -0.88}, "agreement": "The 3 functionals agree on the sign. They span 3.32 eV, or 79% of r²SCAN+rVV10's value.", "lower_product_from_another_start": {"about": "So in r²SCAN+rVV10 the whole adsorbate is at best metastable. The barrier to this wasn't calculated and may be high, and other products may lie lower.", "binding": "It is split into C10H8Mg (bonded to the surface's Ta) and 2 × H (bonded to the surface's Ta). Within the adsorbate 2 Mg–C and 2 C–H bonds opened.", "energy_from_the_same_zero_eV": {"r²SCAN+rVV10": -5.4, "rev-vdW-DF2": -4.54, "vdW-DF2": null}, "why_null": {"vdW-DF2": "It didn't keep this form in that functional. It is split into C5H5Mg (bonded to the surface's Ta), C5H3 (bonded to the surface's Ta) and 2 × H (bonded to the surface's Ta). Within the adsorbate 5 Mg–C and 2 C–H bonds opened."}}, "in_r²SCAN+rVV10": {"geometry": {"about": "A bond here is a distance within 0.4 Å of the sum of two covalent radii, or 0.3 Å with H.", "binding": "4 of its C are each bonded to 1 Ta of the surface; its Mg is bonded to 3 Ta of the surface; 1 of its C is bonded to 2 Ta of the surface; 3 of its C are each bonded to 3 Ta of the surface; 1 of its H is bonded to 1 Ta of the surface. Within the adsorbate 6 Mg–C bonds opened.", "bonds_to_the_surface": {"adsorbate C (which had bonds to 2 C, 1 H and 1 Mg) to surface Ta": {"ang": [2.11, 2.18, 2.27, 2.28, 2.35, 2.37, 2.38, 2.38, 2.39, 2.41, 2.51, 2.53, 2.53, 2.56, 2.56], "bond_index_ICOBI": [0.61, 0.59, 0.45, 0.48, 0.3, 0.35, 0.44, 0.29, 0.28, 0.3, 0.24, 0.28, 0.22, 0.27, 0.18]}, "adsorbate Mg (which had bonds to 10 C) to surface Ta": {"ang": [2.83, 2.83, 2.98], "bond_index_ICOBI": [0.2, 0.13, 0.09]}, "adsorbate H (which had bonds to 1 C) to surface Ta": {"ang": [2.07], "bond_index_ICOBI": [0.1]}}, "height_of_its_lowest_C_over_the_outermost_Ta_ang": 1.73, "its_most_changed_bonds_free_and_adsorbed_ang": {"Mg–C": [[2.322, 4.824], [2.322, 4.604], [2.322, 3.625], [2.322, 3.231]], "C–C": [[1.418, 1.557], [1.418, 1.533], [1.418, 1.521], [1.418, 1.515]], "C–H": [[1.08, 1.147], [1.08, 1.112], [1.08, 1.102], [1.08, 1.101]]}, "largest_move_in_the_slab_but_for_H_ang": {"Ta": 0.29}, "shortest_distance_to_its_periodic_images_ang": 2.44}, "parts_of_the_energy_eV": {"straining_the_slab": 0.96, "straining_the_adsorbate": 9.41, "between_its_periodic_images_without_the_slab": -0.01, "joining_the_two_in_those_shapes": -14.56}, "rVV10's_term_within_the_whole_eV": -1.05, "bader_charges_e": {"net_on_the_adsorbate's_atoms": -2.22, "at_its_closest_bonds_before_and_after": {"adsorbate Mg (which had bonds to 10 C)": [1.71, 1.54], "adsorbate H (which had bonds to 1 C)": [0.03, -0.06], "adsorbate C (which had bonds to 2 C, 1 H and 1 Mg)": [-0.2, -0.31], "surface Ta": [-0.13, 0.49]}}, "dipole_of_the_free_adsorbate_debye": 0.0, "work_function_clean_and_covered_eV": [4.98, 3.44], "d_band_centre_of_the_clean_site_from_the_fermi_level_eV": {"Ta": 1.24}, "other_relaxed_structures": [{"binding": "2 of its C are each bonded to 1 Ta of the surface; 1 of its C is bonded to 2 Ta of the surface; its Mg is bonded to 2 Ta of the surface; 2 of its C are each bonded to 3 Ta of the surface. Within the adsorbate 4 Mg–C bonds opened.", "closest_bonds": ["adsorbate C (which had bonds to 2 C, 1 H and 1 Mg) to surface Ta, 2.10 Å", "adsorbate C (which had bonds to 2 C, 1 H and 1 Mg) to surface Ta, 2.12 Å"], "energy_from_the_same_zero_eV": -3.55}, {"binding": "1 of its C is bonded to 1 Ta of the surface; 4 of its C are each bonded to 2 Ta of the surface.", "closest_bonds": ["adsorbate C (which had bonds to 2 C, 1 H and 1 Mg) to surface Ta, 2.18 Å", "adsorbate C (which had bonds to 2 C, 1 H and 1 Mg) to surface Ta, 2.33 Å"], "energy_from_the_same_zero_eV": -2.86}], "structure": {"about": "In Å, from the slab's nearest atom, with z along the outward normal.", "cell_ang": [[11.41, 0.0, 0.0], [-3.803, 10.757, 0.0], [0.0, 0.0, 28.0]], "adsorbate": ["Mg -0.08 4.60 2.29", "C -3.49 5.78 1.93", "C -4.11 7.20 1.73", "C -2.98 8.17 1.99", "C -1.72 7.34 1.79", "C -2.04 5.94 2.32", "H -4.05 5.06 2.54", "H -5.01 7.46 2.30", "H -3.06 8.85 2.83", "H -0.80 7.80 2.21", "H -1.84 5.79 3.39", "C 0.37 1.46 1.83", "C 1.63 2.04 2.41", "C 1.28 2.81 3.57", "C -0.09 2.90 3.68", "C -0.71 2.26 2.52", "H 0.24 0.34 2.03", "H 2.56 1.46 2.43", "H 2.00 3.23 4.26", "H -0.64 3.33 4.51", "H -1.70 1.81 2.63"], "nearest_atoms_of_the_slab": ["Ta 0.00 0.00 0.00", "Ta -2.88 8.06 -0.12", "Ta -1.85 5.40 0.22", "Ta -4.71 5.38 0.06", "Ta 1.98 2.64 0.23", "Ta 0.03 7.95 0.03", "Ta -0.87 2.66 0.18", "Ta -5.74 8.04 -0.02", "Ta 1.10 5.29 -0.19", "Ta 3.00 -0.08 -0.15", "Ta -2.84 -0.04 -0.05", "Ta -3.70 2.65 -0.09", "Ta 4.86 2.68 -0.07"]}}, "as_the_other_functionals_relaxed_it": {"rev-vdW-DF2": {"lattice_longer_by_percent": 0.2, "binding": "4 of its C are each bonded to 1 Ta of the surface; its Mg is bonded to 4 Ta of the surface; 1 of its C is bonded to 2 Ta of the surface; 3 of its C are each bonded to 3 Ta of the surface; 1 of its H is bonded to 1 Ta of the surface. Within the adsorbate 6 Mg–C bonds opened.", "bond_from_its_C_to_Ta_ang": 2.12}, "vdW-DF2": {"lattice_longer_by_percent": 2.7, "binding": "Its Mg is bonded to 3 Ta of the surface; 2 of its C are each bonded to 2 Ta of the surface; 4 of its C are each bonded to 1 Ta of the surface; 1 of its C is bonded to 3 Ta of the surface; 1 of its H is bonded to 1 Ta of the surface. Within the adsorbate 6 Mg–C bonds opened.", "bond_from_its_Mg_to_Ta_ang": 2.86}}, "orbital_levels_from_the_vacuum_eV": {"about": "An empty level within 1.2 eV of the vacuum is left out.", "r²SCAN+rVV10": {"free_adsorbate": {"highest_filled": -5.53}}}, "notes_on_the_results": {"doubts": ["It counts as whole, but has 6 Mg–C bonds stretched by over 18%, and so has gone part of the way to a reaction."]}, "runs_below": "They are those on the slab with its adsorbate, and any that ran out of memory. The references' had like inputs, and are left out with their warnings. The first steps were stopped after six on purpose, which the DFT code can call a failure.", "run_times": ["relaxations with a learned potential, and not DFT (85 atoms): 40 s on one shared H100.", "search for poses with the learned potential PET-MAD-S 1.6.0 and D3, 2 runs (85 atoms): 823 to 1,051 s each on 16 vCPUs (AMD EPYC, Intel Xeon).", "run in the DFT code that needed more memory, 18 runs: 179 to 841 s each on 8 vCPUs (AMD EPYC, Intel Xeon).", "r²SCAN+rVV10 first steps from several poses in the DFT code, 5 runs (85 atoms): 1,070 to 2,951 s each on 16 vCPUs (AMD EPYC, Intel Xeon).", "r²SCAN+rVV10 relaxation, 4 runs (85 atoms): 415 to 1,670 s each on 16 vCPUs (AMD EPYC, Intel Xeon).", "r²SCAN+rVV10 single point, 4 runs (85 atoms): 494 to 811 s each on 16 vCPUs (AMD EPYC, Intel Xeon).", "rev-vdW-DF2 relaxation, 2 runs (85 atoms): 512 to 1,414 s each on 16 vCPUs (AMD EPYC, Intel Xeon).", "rev-vdW-DF2 single point, 2 runs (85 atoms): 174 to 470 s each on 16 vCPUs (AMD EPYC, Intel Xeon).", "vdW-DF2 relaxation, 2 runs (85 atoms): 1,525 to 5,328 s each on 16 vCPUs (AMD EPYC, Intel Xeon).", "vdW-DF2 single point, 2 runs (85 atoms): 187 to 563 s each on 16 vCPUs (Intel Xeon)."]}